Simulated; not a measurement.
{"formula": "Ba4La3F17", "space_group": "P1", "property": "relaxed structure and formation energy", "method": {"name": "r²SCAN", "program": "dft", "known_error": "On oxides and halides in our tests, it missed measured formation enthalpies by 0.07 eV per atom and volumes by 1% on average. Its competing phases and elements may have used any of our builds. Put on one zero, their energies agreed within 0.13 meV per atom in nine of ten, but about one magnetic run in fifty ended in another state."}, "notes": ["A learned potential took the relaxation's first steps, and DFT finished it. No distortion of lower symmetry was looked for, except any that an order of spins or orbitals brings, so the crystal may be unstable against one.", "The hull is built from a list of measured and predicted phases of these elements, in the same method. Most of those were relaxed by a learned potential and then loosely by DFT, which in a few left the potential's cell as it was.", "A label such as Ba1 counts that element's sites, in the structure's order.", "The formation energy is relative to bcc Ba, double hcp La and F₂ molecules.", "Our list of phases has no other structure of this formula, so none was compared.", "The gap of a halide in r²SCAN is typically 25 to 35% too narrow, by our tests."], "values": {"formation_energy_eV_per_atom": -4.361, "energy_above_hull_meV_per_atom": 0, "cohesive_energy_eV_per_atom": 5.81, "band_gap_eV": 6.6, "gap_is_direct": true, "least_direct_gap_eV": 6.6, "density_g_per_cm3": 5.45, "volume_Å3_per_atom": 16.36, "magnetic_order": "none", "dimensions_of_bonding": 3, "is_polar": true, "nearest_neighbours_Å": {"La–F": 2.38, "Ba–F": 2.62, "F–F": 2.77}, "neighbours": {"Ba1 and Ba4": "10 F at 2.62 to 3.03 Å", "Ba2, Ba5 and Ba8": "11 F at 2.62 to 3.33 Å [more F from 3.79 Å]", "Ba3": "10 F (8 at 2.64 to 2.84 and 2 at 3.40 to 3.46 Å) [1 more F at 3.60 Å]", "Ba6": "11 F at 2.65 to 3.21 Å", "Ba7": "9 F at 2.62 to 3.09 Å [1 more F at 3.42 Å]", "La1, La2 and La5": "8 F at 2.38 to 2.48 Å [LaF₈ square antiprism]", "La3, La4 and La6": "9 F at 2.39 to 2.69 Å", "F1, F2, F5, F12, F17 and F19": "2 La at 2.39 to 2.44 Å (121 to 139° apart) and 2 Ba at 2.92 to 3.28 Å", "F3, F8, F9, F13, F23 and F27": "2 La at 2.43 to 2.56 Å and 2 Ba at 2.67 to 2.78 Å", "F4, F32 and F33": "2 La at 2.38 to 2.44 Å (140 to 147° apart) and 1 Ba at 2.92 to 3.09 Å", "F6, F11, F16, F18, F20, F22, F24, F26, F28, F30, F31 and F34": "1 La at 2.39 to 2.50 Å and 3 Ba at 2.63 to 2.80 Å", "F7": "3 La (1 at 2.59, 1 at 2.67 and 1 at 2.69 Å)", "F10 and F14": "2 La at 2.40 to 2.44 Å (141 to 147° apart) and 2 Ba (1 at 2.93 to 2.96 and 1 at 3.33 to 3.46 Å)", "F15": "2 La at 2.38 and 2.40 Å (147° apart) and 2 Ba at 3.22 and 3.40 Å", "F21 and F29": "4 Ba at 2.62 to 2.67 Å", "F25": "7 F at 2.77 to 2.86 Å and 6 Ba at 2.84 to 3.12 Å"}, "lowest_mixture_of_other_formulas": [{"formula": "BaF2", "space_group": "Fm-3m", "share_of_atoms": 0.5, "formation_energy_eV_per_atom": -4.183, "structure_is_from": "the Materials Project"}, {"formula": "LaF3", "space_group": "P-3c1", "share_of_atoms": 0.5, "formation_energy_eV_per_atom": -4.508, "structure_is_from": "the Materials Project"}], "energy_above_that_mixture_meV_per_atom": -15}, "structure": {"cell": {"a": 9.575, "b": 9.58, "c": 9.618, "alpha": 73.19, "beta": 72.69, "gamma": 72.92}, "sites": [["Ba", "1a", 0, 0, 0], ["Ba", "1a", 0.0385, 0.6337, 0.7905], ["Ba", "1a", 0.4296, 0.8388, 0.6953], ["Ba", "1a", 0.4717, 0.473, 0.4725], ["Ba", "1a", 0.6248, 0.7884, 0.0478], ["Ba", "1a", 0.6755, 0.4254, 0.8497], ["Ba", "1a", 0.7802, 0.0441, 0.6344], ["Ba", "1a", 0.8422, 0.6804, 0.425], ["La", "1a", 0.1157, 0.2763, 0.5822], ["La", "1a", 0.1969, 0.8938, 0.3498], ["La", "1a", 0.2624, 0.5638, 0.1227], ["La", "1a", 0.3387, 0.2129, 0.9074], ["La", "1a", 0.5791, 0.1249, 0.2713], ["La", "1a", 0.9097, 0.3534, 0.1942], ["F", "1a", 0.0092, 0.5758, 0.116], ["F", "1a", 0.0648, 0.2899, 0.9604], ["F", "1a", 0.0849, 0.7787, 0.2252], ["F", "1a", 0.1178, 0.0472, 0.5296], ["F", "1a", 0.1815, 0.4914, 0.3946], ["F", "1a", 0.1888, 0.762, 0.9057], ["F", "1a", 0.2053, 0.3045, 0.1642], ["F", "1a", 0.2261, 0.0891, 0.7778], ["F", "1a", 0.2441, 0.3903, 0.6911], ["F", "1a", 0.2735, 0.992, 0.0828], ["F", "1a", 0.2805, 0.7198, 0.5664], ["F", "1a", 0.3502, 0.4618, 0.9009], ["F", "1a", 0.3792, 0.6889, 0.2481], ["F", "1a", 0.3842, 0.199, 0.4781], ["F", "1a", 0.4348, 0.9413, 0.3254], ["F", "1a", 0.4749, 0.6575, 0.9536], ["F", "1a", 0.4844, 0.3915, 0.19], ["F", "1a", 0.518, -0.0018, 0.8255], ["F", "1a", 0.541, 0.149, 0.03], ["F", "1a", 0.5613, 0.2816, 0.7122], ["F", "1a", 0.5984, 0.5975, 0.5995], ["F", "1a", 0.6526, 0.9442, 0.4826], ["F", "1a", 0.6977, 0.2483, 0.3842], ["F", "1a", 0.7101, 0.566, 0.2821], ["F", "1a", 0.7242, 0.748, 0.7438], ["F", "1a", 0.7579, 0.9072, 0.1907], ["F", "1a", 0.7814, 0.2275, 0.0888], ["F", "1a", 0.8076, 0.5287, 0.9924], ["F", "1a", 0.8703, 0.8792, 0.8751], ["F", "1a", 0.8996, 0.1917, 0.7596], ["F", "1a", 0.9351, 0.4864, 0.6631], ["F", "1a", 0.9318, 0.3595, 0.4335], ["F", "1a", 0.9867, 0.0822, 0.2741], ["F", "1a", 0.9857, 0.8138, 0.5294]], "relaxed_in": "r²SCAN", "before_relaxation": {"source": "a guess, made by putting other elements into another crystal's structure, and relaxing or resizing it with learned potentials", "space_group": "P1", "cell": {"a": 9.57, "b": 9.581, "c": 9.623, "alpha": 73.12, "beta": 72.71, "gamma": 72.9}, "sites": [["Ba", "1a", 0, 0, 0], ["Ba", "1a", 0.0388, 0.6326, 0.7915], ["Ba", "1a", 0.4301, 0.8408, 0.6941], ["Ba", "1a", 0.4718, 0.4735, 0.4724], ["Ba", "1a", 0.6225, 0.7906, 0.048], ["Ba", "1a", 0.6738, 0.4246, 0.8522], ["Ba", "1a", 0.7814, 0.0446, 0.633], ["Ba", "1a", 0.8452, 0.6789, 0.4222], ["La", "1a", 0.1158, 0.2772, 0.5834], ["La", "1a", 0.1964, 0.8948, 0.3502], ["La", "1a", 0.2623, 0.5652, 0.123], ["La", "1a", 0.3378, 0.2138, 0.9082], ["La", "1a", 0.5788, 0.1257, 0.2721], ["La", "1a", 0.9096, 0.3535, 0.1937], ["F", "1a", 0.01, 0.5763, 0.1151], ["F", "1a", 0.0625, 0.2906, 0.9582], ["F", "1a", 0.085, 0.7793, 0.2242], ["F", "1a", 0.1169, 0.0498, 0.5286], ["F", "1a", 0.1823, 0.4927, 0.3955], ["F", "1a", 0.1894, 0.7613, 0.904], ["F", "1a", 0.2037, 0.3036, 0.1611], ["F", "1a", 0.2265, 0.0885, 0.7777], ["F", "1a", 0.245, 0.3914, 0.6925], ["F", "1a", 0.2742, 0.9923, 0.0829], ["F", "1a", 0.2817, 0.7205, 0.5668], ["F", "1a", 0.3546, 0.4602, 0.903], ["F", "1a", 0.3791, 0.6901, 0.2482], ["F", "1a", 0.384, 0.1994, 0.4787], ["F", "1a", 0.4329, 0.9442, 0.3255], ["F", "1a", 0.473, 0.6595, 0.9552], ["F", "1a", 0.4831, 0.3923, 0.1917], ["F", "1a", 0.5173, 0.002, 0.8246], ["F", "1a", 0.5404, 0.1523, 0.0304], ["F", "1a", 0.5629, 0.2829, 0.7118], ["F", "1a", 0.6001, 0.5984, 0.5989], ["F", "1a", 0.655, 0.9432, 0.4818], ["F", "1a", 0.6988, 0.2492, 0.3848], ["F", "1a", 0.7101, 0.5669, 0.2817], ["F", "1a", 0.7195, 0.7524, 0.7482], ["F", "1a", 0.7567, 0.9074, 0.1893], ["F", "1a", 0.7815, 0.2272, 0.0896], ["F", "1a", 0.8062, 0.529, 0.9937], ["F", "1a", 0.8715, 0.8793, 0.8752], ["F", "1a", 0.8988, 0.1912, 0.7589], ["F", "1a", 0.9335, 0.4867, 0.6651], ["F", "1a", 0.936, 0.3639, 0.4293], ["F", "1a", 0.9856, 0.0825, 0.2756], ["F", "1a", 0.9857, 0.812, 0.5306]]}}, "notes_on_the_results": {"notes": ["Through its 9 to 11 F, each Ba shares faces with 0 to 4 Ba and 0 to 3 La, edges with 3 to 6 Ba and 2 to 4 La, and corners with 1 to 4 Ba and 0 to 1 La. Through its 8 to 9 F, each La shares faces with 2 to 4 Ba, edges with 3 to 5 Ba and 1 to 3 La, and corners with 0 to 1 Ba and 2 to 4 La.", "The relaxed crystal is itself among the listed phases, one built by analogy with a form of Ba₄Nd₃F₁₇.", "No moments survive from a start with parallel spins.", "The band gap is direct, at Γ. The valence bands are as high at the zone-boundary point k = (0.5, 0, 0), to within 0.01 eV. Here k is in the reciprocal axes of the conventional cell."]}, "run_times": {"relaxation_and_ground_state": ["The learned potential PET-MAD, first guess at the structure, which DFT may not use (48 atoms): 16 s on 4 vCPUs (AMD EPYC).", "r²SCAN single point, 2 runs (48 atoms): 20 s (12 k-points, spin-polarised) and 41 s (60 k-points) on 16 vCPUs (AMD EPYC).", "r²SCAN relaxation (48 atoms, 12 k-points, 6 steps): 18 s on 16 vCPUs (AMD EPYC).", "r²SCAN single point with band energies, 2 runs (48 atoms, 12 k-points): 43 s (bands at 69 k-points) and 58 s (bands at 51 k-points) on 16 vCPUs (AMD EPYC).", "Together these used 49 vCPU-minutes."]}}